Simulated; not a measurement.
{"material": "amorphous Zr₅₁La₂₆Ti₁₂Si₁₁ oxide", "nominal_atomic_percent": {"La": 9.06, "O": 65.16, "Si": 3.83, "Ti": 4.18, "Zr": 17.77}, "how_its_cells_were_made": "The learned potential PET-MAD-S 1.6 cooled 6 melts of about 101 atoms (starting temperature 3600 to 4300 K) at 79 to 96 K/ps, with its pressure corrected to DFT's, to 45% of their starting temperature, and then to 300 K in a few ps. VASP, in r²SCAN+rVV10 without spin, then relaxed each glass's atoms and volume at 0 K. Springs kept the hot anions from pairing. So fast a quench leaves more disorder than a real glass has, and the composition may really crystallise or unmix.", "cell": "Number 6 of 6. One cell's values scatter about the glass's.", "atoms_in_the_cell": {"La": 10, "O": 67, "Si": 4, "Ti": 4, "Zr": 18}, "structure": {"method": "A learned potential's quench, last relaxed in r²SCAN+rVV10 by our DFT code.", "cubic_cell_side_angstrom": 11.166, "positions_angstrom": {"La": [[0.01, 4.89, 2.74], [2.57, 9.15, 4.28], [8.56, 1.15, 3.16], [9.92, 10.3, 6.27], [8.0, 1.77, 8.76], [6.53, 4.14, 3.84], [3.97, 2.8, 6.67], [5.66, 6.58, 10.15], [7.73, 9.88, 0.1], [0.85, 6.33, 6.73]], "O": [[1.05, 6.62, 1.09], [2.66, 6.74, 8.39], [7.18, 10.68, 2.17], [6.96, 5.53, 0.76], [9.94, 9.97, 8.76], [10.55, 0.54, 4.16], [10.4, 3.07, 1.15], [1.18, 10.73, 5.48], [3.9, 0.27, 5.81], [10.06, 9.07, 0.07], [10.3, 5.36, 5.15], [7.37, 8.11, 4.68], [8.14, 3.76, 10.26], [7.21, 10.8, 9.21], [5.12, 9.72, 3.94], [4.42, 1.47, 1.32], [1.93, 6.94, 4.43], [2.28, 4.64, 2.88], [4.52, 7.17, 6.11], [3.88, 0.92, 8.45], [2.33, 8.8, 6.55], [8.78, 1.08, 0.07], [8.35, 8.22, 7.34], [0.93, 4.88, 10.24], [2.5, 3.03, 9.07], [8.39, 2.96, 4.66], [0.18, 3.01, 4.51], [5.85, 1.26, 3.78], [5.94, 3.92, 6.28], [0.09, 4.07, 7.42], [5.04, 4.05, 1.69], [0.11, 0.53, 0.45], [7.59, 5.83, 5.78], [3.25, 10.23, 2.02], [1.62, 8.97, 0.19], [5.42, 8.19, 8.49], [10.48, 8.04, 5.78], [5.66, 2.41, 10.13], [9.58, 5.94, 0.7], [8.33, 3.83, 7.42], [0.48, 8.02, 9.25], [8.36, 5.6, 3.04], [8.04, 11.05, 5.16], [6.51, 5.83, 8.06], [9.83, 6.0, 8.88], [3.41, 5.28, 10.46], [5.86, 9.61, 6.62], [4.94, 10.73, 10.59], [2.57, 3.0, 0.37], [7.47, 2.85, 2.03], [2.71, 4.86, 6.17], [10.07, 1.66, 7.06], [1.75, 1.81, 6.45], [3.76, 7.85, 10.73], [3.41, 9.65, 8.56], [5.29, 9.02, 1.31], [0.78, 9.83, 2.56], [4.16, 3.53, 4.26], [6.17, 1.06, 7.21], [7.77, 7.8, 1.79], [10.34, 7.31, 3.08], [1.95, 1.32, 2.94], [2.47, 0.04, 11.02], [7.73, 7.8, 10.14], [5.09, 6.49, 3.49], [10.53, 2.47, 9.83], [1.01, 0.23, 8.53]], "Si": [[10.23, 1.79, 0.17], [7.11, 4.79, 6.97], [2.35, 4.09, 10.33], [8.2, 6.24, 1.54]], "Ti": [[0.9, 1.31, 4.59], [3.71, 9.56, 0.22], [1.62, 0.01, 1.63], [3.66, 7.98, 7.59]], "Zr": [[6.53, 7.64, 6.69], [6.6, 3.45, 0.47], [3.49, 3.09, 2.38], [3.83, 1.52, 10.4], [6.12, 8.11, 3.06], [1.94, 6.98, 10.41], [0.61, 2.3, 8.08], [3.38, 5.59, 4.48], [9.17, 7.0, 4.71], [2.49, 10.89, 7.13], [6.07, 0.07, 5.45], [9.94, 4.65, 10.26], [9.83, 3.47, 5.91], [5.42, 10.55, 8.43], [9.34, 7.95, 9.04], [0.42, 10.03, 9.94], [11.15, 8.22, 1.54], [5.25, 11.11, 2.37]]}}, "density": {"method": "The volume that VASP's r²SCAN+rVV10 gave after the learned potential's quench.", "known_error": "It was 4% from the measured density (root mean square) in 45 oxide glasses and dense films.", "g_per_cm3": 5.26}, "thermal_conductivity": {"method": "Calculated by the harmonic theory of Allen and Feldman, in r²SCAN+rVV10 without spin, by our plane-wave PAW DFT code. That relaxed the cell's atoms again at its volume, to 0.003 eV/Å, and found its force constants by perturbation theory, at 500 eV and Γ. They were interpolated to 4×4×4 wavevectors, with the long-ranged forces of the Born charges. A mode's diffusivity sums its couplings to the others by the heat flux, and we gave that sum's delta function a Gaussian's standard deviation of 1 meV, which is four spacings of the lower half of the modes. The modes have Bose–Einstein statistics, and the structure is frozen at every temperature. Anharmonicity, the long free paths of sound waves, any electrons' heat and a film's interfaces are left out.", "known_error": "It usually reads low, and it failed its check on films. For about 55 bulk oxide glasses at room temperature, it gave a median 0.8 of the measured value, and 0.65 to 1.1 for eight in ten. About a quarter of those were measured as diffusivities, which we multiplied by our own heat capacities. For 19 oxide and nitride films the median was 0.8 too, but that range was 0.5 to 1.6, and it predicted the changes between one laboratory's films no better than assuming none. In–Zn and In–Ga–Zn oxides read 0.45 to 0.75, and no oxide of Hf or Zr could be checked. Other temperatures are nearly unchecked, and the cold values can be much lower still, as Si₃N₄'s was at 100 K.", "cautions": ["Some of these results are doubtful; see the notes after them."], "at_300_k_w_per_m_k": 0.807, "along_x_y_and_z_at_300_k_w_per_m_k": [0.799, 0.816, 0.806], "by_temperature_w_per_m_k": {"100 K": 0.417, "150 K": 0.571, "200 K": 0.679, "250 K": 0.754, "300 K": 0.807, "400 K": 0.872, "500 K": 0.908, "600 K": 0.929}, "notes_on_the_results": {"cautions": ["In this cell, some interpolated modes away from Γ are imaginary, and are left out."]}}, "dielectric_response": {"method": "Perturbation theory in r²SCAN+rVV10 by our DFT code, on a shifted 2×2×2 mesh, with the ions' part from the harmonic modes at Γ. One soft mode can dominate that part in a cell.", "known_error": "These weren't themselves checked against measurements. In 356 oxide cells both constants were a median 2% above those of a method in VASP, whose static constant erred by about 25% against measured oxides. That one was 1.6 to 1.8 times too high for five of nine films with much La or Zr, and only 0.4 to 0.6 of the four highest measured constants, those of Nb₂O₅, SrTa₂O₆, LaLuO₃ and a bismuth borate.", "electronic_dielectric_constant": 4.28, "static_dielectric_constant": 21.0, "mean_born_charges_e": {"La": 4.34, "O": -2.45, "Si": 3.48, "Ti": 4.4, "Zr": 4.96}}, "run_times": ["r²SCAN+rVV10 relaxation, perturbation theory with a field and Allen–Feldman sums in our DFT code (103 atoms): 783 s on 16 vCPUs (AMD EPYC)."]}